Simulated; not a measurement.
{"material": "amorphous SiO₂/largely crystalline HfO₂ with an oxide layer of 75% Ga and 25% Mo", "family": "dipole layers between amorphous silica and largely crystalline hafnia", "design": {"dopant": "Mo", "codopant": "Ga", "share": 75}, "added_cations_1e14_per_cm2": {"Ga": 5.44, "Mo": 1.81}, "method": "Learned potentials made this structure. NEP89 quenched the two films, and PET-MAD relaxed them, and then, with every mass set to 25 u, melted the middle of the stack at 5000 K, held it at 3200 K for 4.5 ps, cooled it to 1400 K in 9 ps and then to 100 K, and relaxed it. r²SCAN at 500 eV (PAW, Γ point, dipole correction) then relaxed it for up to 12 steps, towards 0.12 eV/Å. Atoms tagged 0 stayed where the potentials put them, and those tagged 2 moved as one body. The undoped stacks' and crystalline oxides' values were calculated beforehand in the DFT code, with the same PAW files. A threshold shift is the vacuum step of a blank, which is the same stack with a layer of HfO₂, less this stack's.", "check_against_measurements": "This method missed its check: for six elements, differences between mean shifts were 0.32 V off, where 0.25 was allowed and predicting no change gives 0.44. That supports a large change's direction, and not its size. The other quantities are unchecked. No measured shift was compared for Ga. No measured shift was compared for Mo.", "limits": "There is no silicon channel, gate metal or fixed charge, and the layer was put at the interface by hand. The potentials have no explicit long-range electrostatics. PET-MAD's energies favour large dipoles more than r²SCAN's do, so it probably exaggerates differences between layers. The slab's free faces can set its gap. The melt's height is fixed by an assumed volume for each oxide, which the added thickness mostly repeats.", "note": "This is one small glass. Its step scatters from glass to glass by 0.6 to 1.2 V, depending on the layer, so only the mean of many is a prediction. A state's shares are as the DFT code divides it among the atoms, and another division would give other shares.", "zero_of_the_shifts": "The blank only adds HfO₂ to HfO₂, which should shift nothing, yet its vacuum step lies 0.26 ± 0.05 V from that of the stack with no layer, for an unknown cause. So the zero of these shifts is unsure by about that much, and those from the blank were mostly more negative than the measured ones.", "threshold_shift_of_all_cells_V": {"mean": 0.204, "standard_error": 0.068, "cells": 126, "mean_from_the_stack_with_no_layer": 0.467}, "r2SCAN": {"vacuum_step_hafnia_less_silica_eV": -1.576, "slab_gap_eV": 2.881, "highest_filled_state_shares": {"Si": 0.01, "O": 0.94, "Hf": 0.01, "Mo": 0.0, "Ga": 0.04}, "lowest_empty_state_shares": {"Si": 0.01, "O": 0.39, "Hf": 0.03, "Mo": 0.55, "Ga": 0.01}, "threshold_shift_V": 0.036, "largest_force_left_eV_per_angstrom": 0.376, "dopants": {"Ga": {"effective_coordination_number": 4.12, "oxygen_bond_angstrom": 1.881, "share_of_its_oxygens_on_Si": 0.14, "share_of_its_oxygens_on_Hf": 0.9}, "Mo": {"effective_coordination_number": 4.07, "oxygen_bond_angstrom": 1.798, "share_of_its_oxygens_on_Si": 0.22, "share_of_its_oxygens_on_Hf": 0.56}}, "Si_O_Si_bridges": 44, "oxygens_on_one_Si": 8, "O_O_bonds": 0}, "structure_from_the_learned_potentials": {"cell_angstrom": [10.5, 10.5, 30.0], "elements": "Si O Si O O O O Si Si Si O Si Si O O O O O Si O O O Si Si O O Si O O Si Si O Si O O O O O Si O O Si O O O O O Si Si O O O O Si Si O O O O O O Si Si O O O O Si O Si O O O Hf Hf O Hf Hf O Hf Hf O O O O O O O O O Hf Hf Hf O O O O O O O Hf Hf Hf Hf O O O O Hf O O O Hf O O Hf O O O O O Hf O O O O O Hf O O O O Hf O Hf Hf Hf Hf O O O O O Hf O O O Mo O O O O O O Ga O Ga Ga O Ga O Mo O O O Ga Ga", "tags": "11111001000011011001110101010110000100111000010100101100000111001011101122211121121121111122211112121112121211111212221211212212111211111211122111111111111111111111111", "positions_angstrom": [[6.476, 6.797, 9.982], [6.894, 1.009, 17.557], [3.081, 6.508, 12.46], [4.117, 1.486, 12.396], [7.19, 0.286, 10.102], [4.228, 0.771, 6.308], [3.615, 0.023, 8.663], [0.03, 5.036, 9.811], [8.544, 1.323, 6.424], [1.654, 8.799, 6.928], [7.317, 7.693, 6.406], [6.32, 3.353, 6.46], [7.879, 4.329, 10.882], [6.938, 3.104, 10.439], [10.498, 6.438, 8.85], [6.996, 5.701, 11.082], [9.004, 4.474, 9.701], [3.289, 8.769, 6.759], [4.272, 9.977, 7.278], [6.872, 8.265, 10.443], [0.779, 10.179, 12.444], [6.586, 0.993, 14.335], [1.027, 1.058, 6.14], [5.659, 2.994, 9.463], [3.034, 5.487, 8.325], [4.637, 1.892, 9.926], [7.544, 6.204, 7.048], [8.146, 9.605, 14.899], [8.376, 9.32, 8.288], [3.904, 0.872, 10.921], [10.258, 3.804, 12.374], [3.107, 3.1, 7.434], [0.102, 6.146, 7.27], [7.594, 2.522, 5.876], [7.888, 10.376, 6.008], [0.147, 2.293, 11.815], [9.104, 5.886, 6.741], [1.35, 9.315, 8.47], [1.772, 9.246, 13.336], [9.79, 0.262, 10.268], [0.313, 5.039, 11.413], [2.081, 4.222, 7.97], [1.308, 1.248, 7.745], [0.946, 4.78, 6.962], [2.177, 1.953, 5.361], [2.843, 5.446, 13.638], [8.712, 1.345, 8.069], [6.358, 9.689, 10.982], [7.343, 9.203, 7.008], [6.665, 4.953, 6.468], [0.328, 3.999, 13.837], [1.139, 9.95, 5.881], [4.767, 9.964, 10.917], [3.906, 5.656, 9.668], [8.544, 0.18, 9.192], [5.803, 9.532, 7.4], [6.145, 2.661, 7.939], [0.892, 7.412, 6.62], [7.179, 6.339, 8.627], [8.626, 3.961, 12.264], [1.157, 3.95, 9.282], [10.198, 0.728, 11.804], [2.012, 0.276, 8.856], [4.918, 3.121, 5.623], [2.979, 5.832, 10.987], [10.025, 1.533, 5.779], [2.284, 0.75, 10.421], [7.677, 0.007, 13.587], [4.883, 4.387, 9.652], [3.613, 2.255, 6.134], [4.891, 6.925, 9.662], [8.899, 0.668, 12.785], [1.909, 9.692, 22.79], [8.915, 8.021, 23.92], [0.176, 5.584, 22.312], [0.117, 6.284, 20.365], [3.707, 5.486, 18.448], [3.219, 4.154, 15.139], [8.925, 4.595, 22.817], [5.5, 2.558, 17.594], [5.163, 7.931, 20.232], [7.166, 6.776, 24.048], [5.37, 4.418, 18.497], [7.032, 0.926, 21.42], [5.414, 1.629, 23.494], [2.76, 8.591, 16.648], [6.966, 8.826, 20.395], [3.571, 6.37, 20.367], [0.013, 1.968, 18.309], [1.594, 3.568, 16.42], [3.656, 0.293, 23.327], [7.158, 0.293, 23.338], [5.413, 8.029, 23.913], [4.714, 6.994, 12.579], [3.703, 3.667, 21.286], [9.556, 2.171, 15.698], [1.918, 1.821, 19.876], [3.668, 9.215, 24.63], [8.641, 7.228, 18.32], [8.916, 1.625, 23.51], [0.234, 0.343, 19.573], [4.125, 1.113, 14.334], [3.561, 0.544, 19.598], [3.676, 5.588, 22.31], [3.582, 8.986, 20.698], [1.915, 1.629, 23.492], [7.204, 6.144, 20.284], [1.904, 7.122, 22.113], [8.201, 7.598, 16.187], [3.753, 1.141, 21.517], [4.971, 7.57, 15.281], [5.087, 9.768, 18.829], [1.902, 2.72, 21.74], [5.426, 4.601, 22.807], [8.819, 10.179, 19.316], [0.155, 0.291, 23.337], [5.406, 7.121, 22.108], [3.666, 6.774, 24.051], [7.48, 3.364, 17.745], [0.161, 9.211, 24.638], [1.96, 9.859, 19.092], [6.907, 0.203, 19.515], [7.155, 9.214, 24.639], [4.887, 7.194, 18.362], [1.925, 4.599, 22.809], [0.166, 6.77, 24.057], [7.303, 3.508, 21.379], [7.181, 5.585, 22.31], [1.978, 4.43, 18.928], [5.464, 1.802, 19.638], [4.707, 2.799, 15.713], [5.415, 9.694, 22.778], [4.748, 8.735, 16.962], [0.106, 8.872, 20.493], [7.504, 5.316, 18.37], [8.812, 7.976, 20.152], [5.482, 2.654, 21.688], [1.912, 8.024, 23.919], [3.512, 1.856, 17.958], [0.086, 3.559, 21.407], [0.14, 0.981, 21.463], [8.919, 7.118, 22.112], [8.909, 9.688, 22.793], [1.847, 7.978, 20.184], [0.081, 9.523, 17.253], [6.803, 9.648, 12.537], [2.174, 7.854, 12.577], [0.974, 8.306, 16.461], [3.455, 5.486, 16.542], [7.124, 6.038, 16.593], [2.44, 2.226, 14.489], [10.23, 7.008, 16.176], [9.513, 4.663, 18.087], [4.877, 10.47, 15.977], [0.477, 5.529, 18.702], [1.507, 7.082, 18.28], [8.952, 2.889, 22.113], [1.799, 2.731, 18.113], [5.407, 4.934, 14.371], [0.651, 2.683, 15.05], [3.07, 9.982, 13.9], [5.75, 6.585, 14.055], [0.911, 8.829, 14.695], [6.826, 8.849, 16.936], [7.475, 6.994, 14.18], [6.84, 0.052, 15.999], [9.227, 2.89, 17.313]]}, "structure_after_r2SCAN": {"cell_angstrom": [10.5, 10.5, 30.0], "elements": "Si O Si O O O O Si Si Si O Si Si O O O O O Si O O O Si Si O O Si O O Si Si O Si O O O O O Si O O Si O O O O O Si Si O O O O Si Si O O O O O O Si Si O O O O Si O Si O O O Hf Hf O Hf Hf O Hf Hf O O O O O O O O O Hf Hf Hf O O O O O O O Hf Hf Hf Hf O O O O Hf O O O Hf O O Hf O O O O O Hf O O O O O Hf O O O O Hf O Hf Hf Hf Hf O O O O O Hf O O O Mo O O O O O O Ga O Ga Ga O Ga O Mo O O O Ga Ga", "tags": "11111001000011011001110101010110000100111000010100101100000111001011101122211121121121111122211112121112121211111212221211212212111211111211122111111111111111111111111", "positions_angstrom": [[6.461, 6.844, 9.968], [6.176, 1.439, 17.498], [3.0, 6.502, 12.4], [3.63, 1.583, 12.464], [7.121, 0.323, 10.001], [4.228, 0.771, 6.308], [3.615, 0.023, 8.663], [0.025, 5.041, 9.796], [8.544, 1.323, 6.424], [1.654, 8.799, 6.928], [7.317, 7.693, 6.406], [6.32, 3.353, 6.46], [7.842, 4.365, 10.858], [6.927, 3.117, 10.434], [10.498, 6.438, 8.85], [6.992, 5.746, 11.057], [9.001, 4.479, 9.705], [3.289, 8.769, 6.759], [4.272, 9.977, 7.278], [6.783, 8.324, 10.454], [0.632, 10.132, 12.382], [6.418, 1.145, 14.244], [1.027, 1.058, 6.14], [5.642, 3.001, 9.464], [3.034, 5.487, 8.325], [4.58, 1.974, 10.034], [7.544, 6.204, 7.048], [7.944, 9.79, 14.971], [8.376, 9.32, 8.288], [3.787, 0.953, 10.989], [10.202, 3.848, 12.324], [3.107, 3.1, 7.434], [0.102, 6.146, 7.27], [7.594, 2.522, 5.876], [7.888, 10.376, 6.008], [0.127, 2.339, 11.821], [9.104, 5.886, 6.741], [1.35, 9.315, 8.47], [1.52, 9.114, 13.276], [9.688, 0.307, 10.344], [0.307, 5.066, 11.405], [2.081, 4.222, 7.97], [1.308, 1.248, 7.745], [0.946, 4.78, 6.962], [2.177, 1.953, 5.361], [2.594, 5.402, 13.489], [8.712, 1.345, 8.069], [6.336, 9.782, 10.984], [7.343, 9.203, 7.008], [6.665, 4.953, 6.468], [0.155, 4.058, 13.86], [1.139, 9.95, 5.881], [4.746, 10.113, 11.07], [3.922, 5.672, 9.643], [8.544, 0.18, 9.192], [5.803, 9.532, 7.4], [6.145, 2.661, 7.939], [0.892, 7.412, 6.62], [7.179, 6.339, 8.627], [8.585, 3.998, 12.248], [1.15, 3.952, 9.281], [10.114, 0.785, 11.862], [2.012, 0.276, 8.856], [4.918, 3.121, 5.623], [2.966, 5.827, 10.93], [10.025, 1.533, 5.779], [2.218, 0.762, 10.401], [7.587, 0.181, 13.642], [4.923, 4.426, 9.603], [3.613, 2.255, 6.134], [4.878, 6.957, 9.633], [8.922, 0.863, 12.987], [0.932, 10.048, 22.62], [7.938, 8.376, 23.75], [-0.801, 5.94, 22.142], [-0.82, 6.642, 20.189], [2.695, 5.893, 18.182], [2.048, 4.288, 15.021], [7.948, 4.95, 22.647], [4.557, 2.855, 17.402], [4.286, 8.222, 20.017], [6.189, 7.131, 23.878], [4.3, 4.731, 18.187], [6.074, 1.278, 21.256], [4.436, 1.984, 23.324], [2.07, 8.946, 16.692], [6.05, 9.159, 20.271], [2.646, 6.699, 20.171], [-1.038, 2.264, 18.216], [0.536, 3.661, 16.357], [2.679, 0.649, 23.157], [6.18, 0.648, 23.168], [4.436, 8.385, 23.743], [4.581, 6.931, 12.698], [2.723, 4.002, 21.146], [8.541, 2.447, 15.582], [0.971, 2.139, 19.737], [2.691, 9.571, 24.46], [7.855, 7.543, 18.22], [7.939, 1.98, 23.34], [-0.72, 0.676, 19.468], [3.227, 1.266, 14.357], [2.645, 0.823, 19.41], [2.699, 5.943, 22.14], [2.685, 9.309, 20.488], [0.938, 1.984, 23.322], [6.147, 6.483, 20.089], [0.927, 7.477, 21.943], [7.744, 8.066, 16.124], [2.803, 1.451, 21.329], [4.291, 7.662, 15.25], [4.236, 10.085, 18.655], [0.922, 3.078, 21.586], [4.449, 4.957, 22.637], [7.912, 10.428, 19.167], [-0.822, 0.646, 23.167], [4.429, 7.476, 21.938], [2.688, 7.129, 23.881], [6.454, 3.837, 17.4], [-0.816, 9.566, 24.468], [0.982, 10.202, 18.943], [5.994, 0.532, 19.367], [6.178, 9.569, 24.469], [4.071, 7.493, 18.127], [0.948, 4.954, 22.639], [-0.811, 7.125, 23.887], [6.321, 3.852, 21.223], [6.204, 5.941, 22.14], [1.014, 4.763, 18.757], [4.528, 2.144, 19.446], [3.656, 3.12, 15.514], [4.438, 10.049, 22.608], [4.112, 9.037, 16.682], [-0.797, 9.227, 20.415], [6.52, 5.726, 18.143], [7.919, 8.359, 20.023], [4.501, 2.993, 21.512], [0.935, 8.38, 23.749], [2.567, 2.127, 17.797], [-0.891, 3.924, 21.246], [-0.843, 1.375, 21.317], [7.942, 7.473, 21.942], [7.932, 10.044, 22.623], [0.948, 8.33, 20.04], [-0.731, 9.527, 16.868], [6.941, 9.79, 12.472], [2.045, 7.823, 12.447], [0.382, 8.345, 16.321], [2.258, 5.765, 16.289], [6.359, 6.592, 16.402], [1.4, 1.906, 14.607], [9.644, 7.0, 16.189], [8.504, 4.965, 18.011], [4.308, 10.937, 15.916], [-0.5, 5.86, 18.527], [0.762, 7.342, 18.183], [7.972, 3.242, 21.941], [0.834, 3.018, 18.05], [5.46, 4.969, 14.463], [-0.28, 2.6, 15.044], [2.736, 9.861, 13.99], [5.501, 6.65, 14.309], [0.535, 8.58, 14.499], [6.187, 9.273, 16.773], [7.158, 7.329, 14.209], [6.321, 0.464, 15.93], [8.212, 3.221, 17.19]]}, "run_times": ["melt and quench of 2 cells with the learned potential PET-MAD, 64 runs (167 atoms): 2,276 to 6,122 s each on 4 vCPUs (AMD EPYC, Intel Xeon).", "r²SCAN relaxation, 128 runs (167 atoms): 87 to 890 s each on 16 vCPUs (AMD EPYC, Intel Xeon).", "HSE06 single point, 4 runs (167 atoms): 673 to 1,024 s each on 16 vCPUs (AMD EPYC, Intel Xeon)."]}